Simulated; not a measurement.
{"formula": "AlPu3S6", "space_group": "Cmc2_1", "property": "band gap", "method": {"name": "HSE06, without phonons or spin–orbit coupling", "program": "dft", "known_error": "We have no test on such magnets, and in our tests on four magnetic dioxides of actinides HSE06 missed the measured gap by 0.3 eV on average."}, "notes": ["Whether the gap is direct is judged in the zone of the magnetic cell, which is twice as large as the crystal's primitive cell and folds its bands.", "Spin–orbit coupling, which is left out, splits a partly filled f shell, and may change this gap markedly.", "The remaining notes are on the crystal's structure and ground state.", "A partly filled 5f shell has several states in r²SCAN, and a calculation can end in one that is up to 0.1 eV per atom above the lowest, with another gap and another ranking of the magnetic orders.", "r²SCAN puts the filled 5f levels of plutonium too high and the empty ones too low, so the real gap may be much wider than r²SCAN's.", "r²SCAN can choose the wrong magnetic order, or give one to a crystal that really has none."], "caution": "The crystal's structure or ground state is in some doubt; see the notes after the results.", "values": {"band_gap_eV": 2.46, "gap_type": "direct", "least_direct_gap_eV": 2.46, "band_gap_with_spin_orbit_eV": null}, "structure": {"cell": {"a": 10.853, "b": 13.625, "c": 6.558}, "sites": [["Al", "4a", 0, 0.1961, 0], ["Pu", "4a", 0, 0.3937, 0.3878], ["Pu", "8b", 0.1858, 0.1013, 0.4512], ["S", "4a", 0, 0.042, 0.1311], ["S", "4a", 0, 0.214, 0.6589], ["S", "8b", 0.1601, 0.4779, 0.6698], ["S", "8b", 0.1619, 0.2631, 0.1637]], "relaxed_in": "r²SCAN", "starting_structure": "a calculated one from the Alexandria database"}, "ground_state": {"method": "r²SCAN", "program": "dft", "energy_above_hull_meV_per_atom": 0, "band_gap_eV": 0.56, "band_gap_with_spin_orbit_eV": 0.5, "magnetic_order": "antiferromagnetic", "kind_of_order_is_decided_in_this_method": false}, "notes_on_the_results": {"notes": ["HSE06 with spin–orbit coupling isn't set up here for magnets. The change that the coupling makes in r²SCAN would leave a gap of 2.40 eV, but what it does to this partly filled shell there needn't hold in HSE06.", "The remaining notes are on the crystal's structure and ground state.", "The ground state's moments on plutonium are the spins alone, without the orbital moments that spin–orbit coupling brings. The real moments on plutonium, and their order, may be quite different, or they may vanish.", "The ground state's band edges weren't searched for again with spin–orbit coupling, so its gap with that may be too wide."]}, "run_times": {"this_property": ["HSE06 single point with band energies, 2 runs (40 atoms, 8 k-points, bands at 4 k-points, spin-polarised): 36 to 70 min each on 32 vCPUs (Intel Xeon).", "PBEsol+U single point, 2 runs (40 atoms, 4 k-points, spin-polarised): 2.1 to 6.3 min each on 4 vCPUs (Intel Xeon).", "PBEsol+U search for the lowest filling of the orbitals (40 atoms, 4 k-points, spin-polarised, light settings): 1.9 min on 16 vCPUs (AMD EPYC).", "Together these used 58 vCPU-hours."]}}